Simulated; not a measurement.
{"formula": "Ta2Mo13", "space_group": "P-1", "property": "electric field gradients and quadrupole couplings", "method": {"name": "r²SCAN", "program": "dft", "known_error": "In our tests on 74 crystals, 83 quadrupole couplings of various elements lay typically 10% from the measured ones, and within 25% four times in five, though small ones can be far off."}, "notes": ["Spin–orbit coupling is left out, which can move the gradients at and beside Ta. In our tests it moved some heavy elements' by next to nothing, and Bi's in Bi₂Se₃ by over half."], "caution": "Some of these results are doubtful; see the notes after them.", "structure": {"cell": {"a": 5.255, "b": 7.092, "c": 7.081, "alpha": 66.4, "beta": 82.24, "gamma": 82.27}, "sites": [["Ta", "2i", 0.1328, 0.4666, 0.8009], ["Mo", "1a", 0, 0, 0], ["Mo", "2i", 0.0653, 0.7367, 0.3995], ["Mo", "2i", 0.2037, 0.1956, 0.2024], ["Mo", "2i", 0.2658, 0.9326, 0.5995], ["Mo", "2i", 0.3364, 0.6691, 0.0004], ["Mo", "2i", 0.3969, 0.3986, 0.4023], ["Mo", "2i", 0.4693, 0.1314, 0.7999]], "relaxed_in": "r²SCAN", "starting_structure": "a guess, made by putting other elements into another crystal's structure, and relaxing or resizing it with learned potentials"}, "values": {"sites": null}, "ground_state": {"method": "r²SCAN", "program": "dft", "energy_above_hull_meV_per_atom": 4, "magnetic_order": "none"}, "notes_on_the_results": {"notes": ["The gradients are for atoms at rest. Vzz is the tensor's principal value of largest size, in 10²¹ V/m², and η its asymmetry. C_Q is the size of eQVzz/h, for ⁹⁵Mo, which has spin 5/2 and Q = −22 mb (Stone, IAEA, INDC(NDS)-0833, 2021). A site's number counts its element's sites in the structure's order. None is given as a value, since a gradient at Mo didn't settle.", "At Mo1, Vzz = −1.63 at 52° to its shortest bond (to Mo) and η = 0.48, so ⁹⁵Mo has C_Q = 0.865 MHz and its highest NQR line at 0.249 MHz. A coarser mesh of k-points changes it by 7%.", "At Mo2, Vzz = +0.42 at 38° to its shortest bond (to Mo) and η = 0.33, so ⁹⁵Mo has C_Q = 0.224 MHz and its highest NQR line at 0.066 MHz. A coarser mesh of k-points changes it by 21%.", "The gradient at Mo3 didn't settle, since its Vzz of about +0.44 changes by 0.12 on a coarser mesh of k-points.", "At Mo4, Vzz = −0.77 at 49° to its shortest bond (to Mo) and η = 0.51, so ⁹⁵Mo has C_Q = 0.408 MHz and its highest NQR line at 0.117 MHz. A coarser mesh of k-points changes it by 11%.", "At Mo5, Vzz = −0.85 at 64° to its shortest bond (to Mo) and η = 0.20, so ⁹⁵Mo has C_Q = 0.452 MHz and its highest NQR line at 0.134 MHz. A coarser mesh of k-points changes it by 11%.", "At Mo6, Vzz = +1.05 at 48° to its shortest bond (to Mo) and η = 0.31, so ⁹⁵Mo has C_Q = 0.560 MHz and its highest NQR line at 0.165 MHz. A coarser mesh of k-points changes it by 10%.", "The gradient at Mo7 didn't settle, since its Vzz of about −0.17 changes by 0.11 on a coarser mesh of k-points.", "By Löwdin's projections, Mo1's d orbitals hold 5.21 electrons, and dxy + dx²−y² − (dxz + dyz)/2 − dz² is 0.00, with z along the axis of Vzz; Mo5's d orbitals hold 5.27 electrons, and dxy + dx²−y² − (dxz + dyz)/2 − dz² is +0.02, with z along the axis of Vzz; Mo6's d orbitals hold 5.24 electrons, and dxy + dx²−y² − (dxz + dyz)/2 − dz² is −0.01, with z along the axis of Vzz. These counts move charge from anions to cations, so they compare only between sites with like neighbours, and to about 0.03 electron. A positive imbalance makes Vzz more positive, but uneven p orbitals, which aren't counted, often outweigh it.", "Vzz at other sites: Ta −2.09.", "At another element's site that isn't called unsure, a coarser mesh of k-points may change the gradient by up to a quarter, or by 0.04 × 10²¹ V/m² where it is small."]}, "run_times": {"this_property": ["r²SCAN single point with electric field gradients, 2 runs (15 atoms): 38 s (392 k-points) and 63 s (768 k-points) on 16 vCPUs (Intel Xeon).", "r²SCAN single point (15 atoms, 392 k-points): 26 s on 16 vCPUs (AMD EPYC).", "Together these used 34 vCPU-minutes."]}}